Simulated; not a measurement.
{"formula": "MnPt4Cu", "space_group": "P2_1/m", "property": "Bader charges", "method": {"name": "r²SCAN, with Bader's analysis of the density", "program": "our DFT code", "known_error": "In our tests on over 100 crystals, our DFT code's and VASP's mean charges of an element differed by 0.01 e in the median, and by about 0.3 e at most, in perchlorates, where our DFT code's match a calculation with all the electrons."}, "notes": ["Sites are numbered by element in the order of the structure's list, and are given only where an element's atoms differ by 0.05 e or more.", "A Bader charge is not an oxidation state: in a salt it's usually smaller, and in an alloy it also counts how the atoms share the space.", "Our own script averages the atoms' charges, and gives any maximum of the density on a bond between two like atoms of a non-metal or metalloid to those atoms.", "Electrons between the atoms, as in an electride, count as an atom's unless the density has a maximum there.", "The values leave out spin–orbit coupling.", "The remaining notes are on the crystal's structure and ground state.", "r²SCAN can give a metal moments that are too large, or that the real one lacks, and can choose the wrong order."], "caution": "The crystal's structure or ground state is in some doubt; see the notes after the results.", "structure": {"cell": {"a": 4.712, "b": 5.518, "c": 6.715, "beta": 90.99}, "sites": [["Mn", "2e", 0.1716, 0.25, 0.335], ["Pt", "2a", 0, 0, 0], ["Pt", "2e", 0.5009, 0.25, 0.9971], ["Pt", "4f", 0.3232, 0.0004, 0.6593], ["Cu", "2e", 0.8284, 0.25, 0.6644]], "relaxed_in": "r²SCAN", "starting_structure": "a calculated one from the Alexandria database"}, "values": {"mean_charges_e": {"Mn": 1.07, "Pt": -0.35, "Cu": 0.34}, "charges_of_unlike_sites_e": {"Pt1": -0.31, "Pt2": -0.15, "Pt3": -0.48}, "mean_basin_volumes_Å3": {"Mn": 9.8, "Pt": 16.7, "Cu": 10.7}}, "ground_state": {"method": "r²SCAN", "program": "our DFT code", "energy_above_hull_meV_per_atom": 43, "magnetic_order": "antiferromagnetic"}, "notes_on_the_results": {"notes": ["The remaining notes are on the crystal's structure and ground state.", "A non-collinear magnetic order, of which none was calculated, is likely to be lower."]}, "run_times": {"this_property": ["Our DFT code, r²SCAN single point with Bader charges (24 atoms, 280 k-points, spin-polarised): 1.8 min on 16 vCPUs (AMD EPYC)."]}}